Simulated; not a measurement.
{"material": "amorphous Ga₂Ti₂O₇ on monolayer WS₂", "family": "amorphous insulators on monolayer channels", "design": {"channel": "WS2", "host": "Ga", "guest": "Ti", "share": 0.5, "nitrogen": 0}, "what": "one periodic stack of amorphous Ga₂Ti₂O₇ and monolayer WS₂, with two interfaces", "formula": "Ga22Ti22W12H8O81S24", "method": "A stack is periodic, with one perfect trigonal prismatic sheet of 12 formula units between the two faces of a film of the insulator. The film was melted and quenched alone by the learned potential PET-MAD, with every mass set to 25 u, and four hydrogens on each face, which extra anions balance (two H₂O in an oxide). Restraints kept it within 21 Å, the anions apart, and each hydrogen on an anion near its face. That potential, with D3's dispersion, laid the sheet on the film and set the stack's height. Then r²SCAN+rVV10 relaxed its atoms for up to about eight steps at Γ, and r²SCAN at one other k-point lined up the sheet and the film's middle by the potentials at their atoms. The insulator's edges are medians over 6 cells of the glass alone, which PET-MAD quenched and r²SCAN relaxed. They are from PBE0 with 1/ε∞ of exact exchange, in one snapshot of PET-MAD's zero-point and 300 K vibrations. The sheet is cut from the 2H crystal, as r²SCAN+rVV10 relaxes that. Its edges are the free sheet's in HSE06, each moved as spin–orbit coupling moves r²SCAN's. The code is our DFT code, but for the crystal, the spin–orbit shifts and the glass's ε∞, which are VASP's.", "check_against_measurements": {"summary": "This method failed its check, against 20 barriers for holes by photoemission on MoS₂ and WS₂ of one or more layers. A change of insulator was 1.31 eV off (root mean square), where 0.5 was allowed and predicting no change gives 1.28. The values were 1.0 eV off, and the worst, one each of TiO₂ and ZnO, 2.5 eV. Three changes of channel on silica were 0.95 eV off, against 0.57. Six conduction edges by internal photoemission were from 0.4 eV too low to 1.4 eV too high. These figures are from before hydrogen was tethered to the anions in the melt. The channel's gap, which the barrier for electrons subtracts, is unchecked, as are the density, the permittivity and the bonds.", "properties": {}}, "caveats": ["The barriers rest on the dipoles of the film's faces, which the potential and the assumed amount of hydrogen set, and the standard errors leave that out. The potential feels no long-range field, and nothing keeps a film unpolarised. So a stack's barriers are for the film's middle, between faces whose own can differ by 2 eV. An insulator that is grown on a sheet may meet it quite differently, and its screening of the sheet's gap isn't included.", "A stack has a gap if r²SCAN gives it over 0.3 eV at its one k-point. The others are averaged in, and the mean is unsound if they are the majority.", "By our own rule, a cell is partly crystallised if its cations' strongest Bragg peak is over half a perfect crystal's. Glassy ones have 0.15 to 0.4 of it, and some lie between.", "The hybrid's gaps of these glasses can miss those of real films by about 2 eV either way. Silica's is 9.9 eV against a measured 8.9 (Afanas'ev and Stesmans, 2000).", "The quick quench leaves defects in some films, such as molecules of water, or silicon with under four anions."], "this_stack": {"electron_barrier_ev": 0.416, "hole_barrier_ev": 2.857, "r2scan_gap_at_one_k_point_ev": 1.488}, "mean_of_all_stacks": {"electron_barrier_ev": 0.601, "hole_barrier_ev": 2.67, "percent_with_a_gap": 100.0}, "partly_crystallised": false, "strongest_bragg_peak_of_the_cations": 0.239, "closest_pair_across_without_hydrogen": {"atoms": "S–O", "angstrom": 2.84}, "hydrogens_on_no_anion": 0, "oxygens_with_two_or_more_hydrogens": 2, "quench_ps": 14.4, "structure_from_learned_potential": {"lattice_angstrom": [[10.97, 0.0, 0.0], [-5.485, 9.5, 0.0], [0.0, 0.0, 21.923]], "sites_fractional": [["W", 0.1508, 0.6688, 0.0605], ["S", 0.8176, 0.3368, 0.9895], ["S", 0.8172, 0.3353, 0.1318], ["W", 0.3171, 0.0025, 0.0592], ["S", 0.9834, 0.6664, 0.9892], ["S", 0.9852, 0.6711, 0.131], ["W", 0.1507, 0.1703, 0.0585], ["S", 0.8168, 0.8349, 0.9878], ["S", 0.8186, 0.8364, 0.1304], ["W", 0.318, 0.5026, 0.0599], ["S", 0.9831, 0.1694, 0.9882], ["S", 0.9845, 0.169, 0.1308], ["W", 0.4846, 0.8358, 0.0595], ["S", 0.1508, 0.5029, 0.9891], ["S", 0.1515, 0.5027, 0.1315], ["W", 0.4842, 0.3361, 0.06], ["S", 0.1514, 0.0031, 0.9874], ["S", 0.1488, 0.0035, 0.1283], ["W", 0.6507, 0.6687, 0.06], ["S", 0.3188, 0.3369, 0.9881], ["S", 0.3163, 0.3354, 0.1309], ["W", 0.8173, 0.0023, 0.0593], ["S", 0.4844, 0.6689, 0.9885], ["S", 0.484, 0.6697, 0.1312], ["W", 0.6509, 0.1689, 0.0601], ["S", 0.3159, 0.834, 0.989], ["S", 0.3186, 0.8373, 0.1304], ["W", 0.817, 0.5021, 0.061], ["S", 0.4848, 0.1693, 0.9883], ["S", 0.4829, 0.1682, 0.131], ["W", 0.9836, 0.8354, 0.0585], ["S", 0.6517, 0.5022, 0.9889], ["S", 0.6504, 0.5025, 0.132], ["W", 0.9839, 0.3357, 0.0604], ["S", 0.6503, 0.0029, 0.9882], ["S", 0.6516, 0.0023, 0.1307], ["Ga", 0.5258, 0.6735, 0.3242], ["O", 0.6867, 0.388, 0.6881], ["O", 0.8683, 0.5886, 0.2672], ["Ti", 0.5547, 0.7581, 0.5678], ["O", 0.9646, 0.4134, 0.2622], ["O", 0.5574, 0.994, 0.3898], ["O", 0.7547, 0.9483, 0.7036], ["O", 0.3586, 0.3831, 0.3807], ["Ti", 0.0786, 0.3201, 0.7045], ["Ga", 0.8757, 0.5041, 0.6979], ["O", 0.5632, 0.5988, 0.7253], ["Ga", 0.1712, 0.2487, 0.3726], ["O", 0.5692, 0.9574, 0.6111], ["O", 0.5758, 0.2615, 0.8205], ["O", 0.3781, 0.5948, 0.2745], ["Ga", 0.5167, 0.3843, 0.3487], ["O", 0.9341, 0.8833, 0.7608], ["Ti", 0.1175, 0.6309, 0.7691], ["O", 0.2021, 0.0404, 0.4557], ["O", 0.3786, 0.3327, 0.4975], ["O", 0.1015, 0.2385, 0.4525], ["Ga", 0.6056, 0.2373, 0.7412], ["Ti", 0.3814, 0.8418, 0.6656], ["Ti", 0.8006, 0.8084, 0.6836], ["O", 0.4811, 0.1011, 0.48], ["O", 0.6742, 0.7107, 0.618], ["O", 0.4902, 0.2099, 0.5814], ["Ti", 0.6472, 0.5196, 0.6413], ["O", 0.0701, 0.0732, 0.3399], ["Ti", 0.055, 0.4299, 0.4393], ["Ga", 0.5755, 0.6002, 0.8102], ["Ti", 0.3922, 0.5244, 0.6795], ["Ga", 0.3931, 0.0759, 0.2702], ["O", 0.0418, 0.8314, 0.8748], ["Ti", 0.0337, 0.0853, 0.6165], ["O", 0.9713, 0.3213, 0.5221], ["O", 0.0456, 0.771, 0.3488], ["O", 0.4372, 0.696, 0.6444], ["Ti", 0.8908, 0.1329, 0.4792], ["O", 0.698, 0.8099, 0.5037], ["O", 0.0062, 0.5449, 0.4877], ["Ga", 0.5736, 0.0925, 0.5532], ["O", 0.4229, 0.4205, 0.8342], ["Ti", 0.9109, 0.2915, 0.3231], ["O", 0.1879, 0.5884, 0.8316], ["O", 0.8698, 0.2717, 0.4163], ["O", 0.2612, 0.4319, 0.7455], ["O", 0.2297, 0.0951, 0.8187], ["O", 0.3292, 0.979, 0.6465], ["O", 0.2081, 0.677, 0.692], ["O", 0.8074, 0.7964, 0.3823], ["Ga", 0.1185, 0.9435, 0.3116], ["Ti", 0.7753, 0.7134, 0.4581], ["Ga", 0.2922, 0.4952, 0.8276], ["Ga", 0.1445, 0.568, 0.6211], ["O", 0.4239, 0.2053, 0.7212], ["Ti", 0.0252, 0.594, 0.2917], ["O", 0.4511, 0.8825, 0.7381], ["O", 0.9448, 0.1827, 0.6497], ["O", 0.7198, 0.3283, 0.4917], ["O", 0.0286, 0.5348, 0.3751], ["Ga", 0.6153, 0.8854, 0.4432], ["O", 0.819, 0.5824, 0.4051], ["O", 0.16, 0.1546, 0.6902], ["O", 0.9573, 0.0659, 0.5386], ["O", 0.8222, 0.6473, 0.6855], ["O", 0.7497, 0.6619, 0.8371], ["Ti", 0.5613, 0.355, 0.5053], ["Ga", 0.7411, 0.0894, 0.6539], ["Ti", 0.9292, 0.7413, 0.8116], ["O", 0.9459, 0.7639, 0.4861], ["O", 0.5102, 0.689, 0.4092], ["O", 0.5145, 0.0141, 0.2542], ["Ga", 0.2259, 0.9221, 0.8432], ["Ga", 0.8151, 0.6685, 0.3263], ["Ti", 0.3511, 0.1511, 0.6407], ["O", 0.6731, 0.9471, 0.8349], ["O", 0.4715, 0.2743, 0.276], ["O", 0.0031, 0.4254, 0.7243], ["O", 0.2094, 0.1373, 0.5819], ["O", 0.7157, 0.1585, 0.7278], ["Ga", 0.2881, 0.7116, 0.4956], ["O", 0.2469, 0.7182, 0.5744], ["O", 0.0898, 0.3518, 0.3532], ["Ti", 0.3241, 0.9941, 0.4302], ["O", 0.5628, 0.3, 0.4087], ["O", 0.9051, 0.8582, 0.2762], ["O", 0.8137, 0.0114, 0.4133], ["O", 0.9504, 0.906, 0.6358], ["O", 0.8443, 0.1124, 0.2923], ["O", 0.6898, 0.4784, 0.5678], ["O", 0.9899, 0.1694, 0.7771], ["Ga", 0.787, 0.0681, 0.7793], ["O", 0.1884, 0.7089, 0.252], ["O", 0.9532, 0.5088, 0.619], ["O", 0.4403, 0.5906, 0.5365], ["O", 0.614, 0.5635, 0.3167], ["O", 0.2474, 0.5383, 0.4588], ["O", 0.702, 0.0826, 0.4937], ["Ti", 0.8602, 0.3862, 0.5521], ["Ga", 0.0849, 0.0645, 0.7633], ["O", 0.1924, 0.4312, 0.6373], ["O", 0.804, 0.2223, 0.8534], ["Ti", 0.6626, 0.199, 0.4205], ["O", 0.2256, 0.8008, 0.4431], ["O", 0.6008, 0.5315, 0.4666], ["Ga", 0.1987, 0.1753, 0.5014], ["O", 0.4478, 0.4163, 0.6385], ["O", 0.3851, 0.925, 0.862], ["Ga", 0.8605, 0.9648, 0.3355], ["O", 0.923, 0.5697, 0.7798], ["O", 0.7445, 0.2256, 0.5977], ["O", 0.7045, 0.2229, 0.3344], ["O", 0.6518, 0.8634, 0.3079], ["O", 0.3199, 0.0395, 0.35], ["O", 0.131, 0.3305, 0.8661], ["O", 0.4783, 0.8375, 0.5047], ["O", 0.2168, 0.9706, 0.2411], ["Ti", 0.004, 0.6744, 0.4299], ["Ti", 0.4192, 0.515, 0.4586], ["Ti", 0.6365, 0.0262, 0.3094], ["O", 0.1426, 0.8074, 0.7754], ["Ga", 0.4082, 0.2544, 0.8064], ["O", 0.4583, 0.6716, 0.8329], ["Ga", 0.4843, 0.8568, 0.8217], ["H", 0.5251, 0.3316, 0.2418], ["H", 0.2084, 0.804, 0.2406], ["H", 0.3303, 0.648, 0.2688], ["H", 0.8845, 0.8563, 0.233], ["H", 0.0669, 0.2626, 0.8329], ["H", 0.074, 0.3651, 0.885], ["H", 0.7346, 0.2532, 0.8478], ["H", 0.7533, 0.1388, 0.8789]]}, "structure_after_r2scan": {"lattice_angstrom": [[10.97, 0.0, 0.0], [-5.485, 9.5, 0.0], [0.0, 0.0, 21.923]], "sites_fractional": [["W", 0.111, 0.6632, 0.0574], ["S", 0.7783, 0.3313, 0.9865], ["S", 0.7776, 0.3288, 0.13], ["W", 0.2772, 0.9968, 0.0569], ["S", 0.9428, 0.6607, 0.9862], ["S", 0.9462, 0.6652, 0.1292], ["W", 0.1119, 0.1645, 0.0573], ["S", 0.7776, 0.829, 0.9851], ["S", 0.779, 0.8306, 0.1284], ["W", 0.2789, 0.497, 0.0578], ["S", 0.9452, 0.1641, 0.9857], ["S", 0.9444, 0.1628, 0.1291], ["W", 0.4452, 0.8302, 0.0561], ["S", 0.1112, 0.4963, 0.9864], ["S", 0.112, 0.4971, 0.1291], ["W", 0.4454, 0.3303, 0.0584], ["S", 0.1115, 0.9988, 0.9854], ["S", 0.11, 0.9969, 0.1278], ["W", 0.6113, 0.6631, 0.0575], ["S", 0.2808, 0.3309, 0.9867], ["S", 0.2779, 0.3302, 0.1299], ["W", 0.7786, 0.9967, 0.0566], ["S", 0.4448, 0.6622, 0.9854], ["S", 0.4453, 0.6652, 0.1288], ["W", 0.612, 0.1631, 0.0573], ["S", 0.2758, 0.8288, 0.9857], ["S", 0.2797, 0.8312, 0.1274], ["W", 0.7781, 0.4965, 0.0587], ["S", 0.4451, 0.1644, 0.9859], ["S", 0.4444, 0.1613, 0.1291], ["W", 0.945, 0.83, 0.0564], ["S", 0.6118, 0.496, 0.9865], ["S", 0.6116, 0.4974, 0.1302], ["W", 0.9444, 0.3299, 0.058], ["S", 0.6124, 0.9977, 0.9847], ["S", 0.6124, 0.9956, 0.1278], ["Ga", 0.534, 0.673, 0.325], ["O", 0.699, 0.3901, 0.6876], ["O", 0.8767, 0.5863, 0.2695], ["Ti", 0.5609, 0.7555, 0.568], ["O", 0.9704, 0.4113, 0.2624], ["O", 0.5738, 0.9943, 0.3911], ["O", 0.7678, 0.9523, 0.7028], ["O", 0.368, 0.3845, 0.3811], ["Ti", 0.0913, 0.3247, 0.7056], ["Ga", 0.8882, 0.5072, 0.6975], ["O", 0.575, 0.6049, 0.7277], ["Ga", 0.1806, 0.25, 0.3718], ["O", 0.5789, 0.9615, 0.6122], ["O", 0.5906, 0.2681, 0.8209], ["O", 0.3793, 0.5908, 0.2798], ["Ga", 0.5263, 0.3846, 0.3497], ["O", 0.9458, 0.8836, 0.7608], ["Ti", 0.1323, 0.6386, 0.7684], ["O", 0.2067, 0.0436, 0.4576], ["O", 0.3844, 0.3302, 0.4976], ["O", 0.1134, 0.2494, 0.4514], ["Ga", 0.6176, 0.2411, 0.7417], ["Ti", 0.3948, 0.8465, 0.6661], ["Ti", 0.8102, 0.8098, 0.6841], ["O", 0.4895, 0.0961, 0.4807], ["O", 0.6826, 0.7092, 0.6191], ["O", 0.504, 0.2143, 0.5812], ["Ti", 0.6607, 0.5209, 0.6395], ["O", 0.0783, 0.0728, 0.3412], ["Ti", 0.066, 0.4251, 0.439], ["Ga", 0.5876, 0.6033, 0.8128], ["Ti", 0.4073, 0.5285, 0.6813], ["Ga", 0.3983, 0.0763, 0.2706], ["O", 0.0571, 0.8305, 0.8753], ["Ti", 0.0498, 0.0892, 0.6195], ["O", 0.9805, 0.3217, 0.5219], ["O", 0.0514, 0.7701, 0.3501], ["O", 0.4494, 0.6987, 0.6453], ["Ti", 0.8999, 0.1331, 0.4804], ["O", 0.71, 0.8105, 0.5054], ["O", 0.0151, 0.5426, 0.4881], ["Ga", 0.5858, 0.0971, 0.5543], ["O", 0.4334, 0.423, 0.835], ["Ti", 0.918, 0.2907, 0.3232], ["O", 0.2029, 0.5964, 0.8309], ["O", 0.8784, 0.2684, 0.4171], ["O", 0.2737, 0.436, 0.7463], ["O", 0.2417, 0.0972, 0.82], ["O", 0.3436, 0.9843, 0.6474], ["O", 0.2203, 0.6801, 0.6912], ["O", 0.8156, 0.7954, 0.384], ["Ga", 0.1259, 0.9424, 0.312], ["Ti", 0.784, 0.7105, 0.4591], ["Ga", 0.304, 0.4993, 0.8289], ["Ga", 0.1574, 0.5698, 0.6206], ["O", 0.4354, 0.2083, 0.7227], ["Ti", 0.0342, 0.5922, 0.2927], ["O", 0.4633, 0.8841, 0.7388], ["O", 0.9588, 0.1864, 0.6496], ["O", 0.7276, 0.3266, 0.4915], ["O", 0.0356, 0.533, 0.376], ["Ga", 0.6278, 0.8833, 0.4439], ["O", 0.8265, 0.5803, 0.4065], ["O", 0.1717, 0.155, 0.6919], ["O", 0.9903, 0.079, 0.5369], ["O", 0.8343, 0.6492, 0.6836], ["O", 0.7622, 0.6626, 0.8384], ["Ti", 0.5678, 0.3527, 0.5045], ["Ga", 0.7537, 0.094, 0.6539], ["Ti", 0.9413, 0.7434, 0.8129], ["O", 0.9544, 0.7608, 0.4872], ["O", 0.5211, 0.6874, 0.4106], ["O", 0.5195, 0.0135, 0.2569], ["Ga", 0.2409, 0.9244, 0.8437], ["Ga", 0.824, 0.6682, 0.3276], ["Ti", 0.366, 0.1569, 0.6417], ["O", 0.6878, 0.9464, 0.8338], ["O", 0.4797, 0.2743, 0.2776], ["O", 0.0145, 0.4285, 0.7246], ["O", 0.2273, 0.1449, 0.5845], ["O", 0.7276, 0.1619, 0.7279], ["Ga", 0.2986, 0.7149, 0.4952], ["O", 0.2601, 0.7207, 0.5744], ["O", 0.0988, 0.3539, 0.3533], ["Ti", 0.328, 0.9967, 0.4323], ["O", 0.5668, 0.2948, 0.4096], ["O", 0.913, 0.857, 0.2774], ["O", 0.8276, 0.0117, 0.4151], ["O", 0.9582, 0.9082, 0.6349], ["O", 0.8528, 0.1111, 0.2936], ["O", 0.7037, 0.4803, 0.5662], ["O", 0.0024, 0.1721, 0.777], ["Ga", 0.7996, 0.0731, 0.7797], ["O", 0.1996, 0.7105, 0.2549], ["O", 0.966, 0.5108, 0.6187], ["O", 0.4501, 0.5874, 0.5377], ["O", 0.6232, 0.5639, 0.3182], ["O", 0.2587, 0.5418, 0.4594], ["O", 0.7134, 0.0819, 0.4957], ["Ti", 0.872, 0.392, 0.5506], ["Ga", 0.096, 0.0652, 0.7654], ["O", 0.2056, 0.4338, 0.6385], ["O", 0.816, 0.2265, 0.8518], ["Ti", 0.6712, 0.1963, 0.4209], ["O", 0.2324, 0.8025, 0.4444], ["O", 0.6076, 0.5284, 0.4669], ["Ga", 0.1974, 0.1753, 0.5041], ["O", 0.4618, 0.4182, 0.6403], ["O", 0.4025, 0.9319, 0.8622], ["Ga", 0.8694, 0.9642, 0.3366], ["O", 0.9368, 0.5766, 0.7785], ["O", 0.7574, 0.2297, 0.5977], ["O", 0.7126, 0.2232, 0.3353], ["O", 0.6612, 0.8624, 0.3093], ["O", 0.3262, 0.0359, 0.3512], ["O", 0.1387, 0.3369, 0.8658], ["O", 0.4896, 0.8352, 0.505], ["O", 0.2227, 0.9736, 0.241], ["Ti", 0.0127, 0.6725, 0.4302], ["Ti", 0.4251, 0.5124, 0.4587], ["Ti", 0.6453, 0.0254, 0.3098], ["O", 0.1596, 0.8152, 0.7745], ["Ga", 0.4205, 0.2571, 0.8082], ["O", 0.4707, 0.6749, 0.8339], ["Ga", 0.4987, 0.8599, 0.8227], ["H", 0.5217, 0.3318, 0.2417], ["H", 0.218, 0.8027, 0.24], ["H", 0.3389, 0.6487, 0.2688], ["H", 0.8946, 0.8585, 0.2343], ["H", 0.0767, 0.2668, 0.8331], ["H", 0.0799, 0.3703, 0.8841], ["H", 0.7462, 0.2577, 0.8475], ["H", 0.771, 0.1498, 0.881]]}, "definitions": "The barrier for holes is the channel's valence edge less the insulator's, and that for electrons is the insulator's conduction edge less the channel's. By our own rule, the glass's valence edge passes over one filled level for every 20 anions, which in oxides usually puts it 0.2 to 0.7 eV under the highest, and with nitrogen can put it further. Its conduction edge passes over up to as many empty levels that are spread over fewer than ten atoms.", "run_times": ["r²SCAN and HSE06 on the channel in our DFT code, 2 runs (3 to 12 atoms): 22 to 28 s each on 16 vCPUs (AMD EPYC, Intel Xeon).", "melt, quench and vibrations of the glass with PET-MAD, 6 runs (110 atoms): 2,395 to 4,242 s each on 4 vCPUs (AMD EPYC).", "r²SCAN relaxation of the glass in our DFT code, 6 runs (110 atoms): 220 to 949 s each on 16 vCPUs (AMD EPYC, Intel Xeon).", "levels of the glass in our DFT code, once with HSE06 and twice with dielectric-dependent PBE0, 6 runs (110 atoms): 337 to 811 s each on 16 vCPUs (AMD EPYC, Intel Xeon).", "melt and quench of the film with PET-MAD, 16 runs (133 atoms): 2,153 to 2,574 s each on 4 vCPUs (AMD EPYC).", "relaxation of the sheet on the film with PET-MAD and D3, 16 runs (169 atoms): 456 to 1,053 s each on 4 vCPUs (AMD EPYC).", "r²SCAN+rVV10 relaxation of the stack in our DFT code, 16 runs (169 atoms): 63 to 134 s each on 16 vCPUs (AMD EPYC, Intel Xeon)."]}